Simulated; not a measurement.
{"formula": "Pr2Zr2O7", "space_group": "Fd-3m", "property": "electronic permittivity and Born charges", "method": {"name": "HSE06 perturbation theory, with the ions held, on the structure from r²SCAN", "program": "our DFT code", "known_error": "In our tests of HSE06 on 19 crystals without moments, the electronic permittivity was typically 2% from the measured one, and at worst 35% too low, but no tested crystal had 4f in the core."}, "notes": ["The indices and the reflectance, at normal incidence, hold well below the gap and above the vibrations, and the polarisability is by Clausius and Mossotti's relation.", "Tensors have x along a and y in the plane of a and b, and a Born tensor is that of the atom at its site's listed position, with a row for each direction of the field. An element's sites are numbered in the structure's order.", "The structure's stability wasn't tested in HSE06.", "The remaining notes are on the crystal's structure and ground state.", "Pr is calculated as trivalent, with its 4f electrons held in the core, so their moment and levels are left out. Its PAW file is pslibrary's, regenerated with an added f projector that was set by agreement with VASP.", "Pr's filled 4f level can really lie above the anions' bands, and narrow the gap greatly.", "The gap in r²SCAN is usually too narrow, unless a real 4f level lies inside it."], "structure": {"origin_choice": 2, "cell": {"a": 10.764}, "sites": [["Pr", "16c", 0, 0, 0], ["Zr", "16d", 0.5, 0.5, 0.5], ["O", "8a", 0.125, 0.125, 0.125], ["O", "48f", 0.4171, 0.125, 0.125]], "relaxed_in": "r²SCAN", "starting_structure": "a calculated one from the Materials Project"}, "values": {"electronic_permittivity": 4.18, "refractive_index": 2.04, "principal_refractive_indices": [2.044, 2.044, 2.044], "birefringence": 0.0, "reflectance_below_the_gap": 0.118, "electronic_polarisability_Å3_per_formula_unit": 19.1, "electronic_permittivity_tensor": [[4.18, 0, 0], [0, 4.18, 0], [0, 0, 4.18]], "born_charges_e": [{"site": "Pr", "mean": 4.09, "tensor": [[4.09, 0.11, 0.11], [0.11, 4.09, 0.11], [0.11, 0.11, 4.09]]}, {"site": "Zr", "mean": 5.5, "tensor": [[5.5, -0.33, -0.33], [-0.33, 5.5, -0.33], [-0.33, -0.33, 5.5]]}, {"site": "O1", "mean": -2.78}, {"site": "O2", "mean": -2.73, "tensor": [[-2.41, 0, 0], [0, -2.89, -0.99], [0, -0.99, -2.89]]}]}, "ground_state": {"method": "r²SCAN", "program": "our DFT code", "energy_above_hull_meV_per_atom": 0, "magnetic_order_without_4f_moments": "none"}, "run_times": {"this_property": ["Our DFT code, HSE06 single point (22 atoms, 2×2×2 k-mesh): 23 s on 16 vCPUs (AMD EPYC).", "Our DFT code, HSE06 DFPT permittivity and Born charges with their ground state (22 atoms, 2×2×2 k-mesh, 4×4×4 k-mesh for the field's response in a reduced basis, 2×2×2 k-mesh for the exact exchange in that response): 14 min on 16 vCPUs (AMD EPYC).", "Together these used 3.9 vCPU-hours."]}}